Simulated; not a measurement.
{"formula": "ZnSe", "crystal": "ZnSe", "space_group": "F-43m", "property": "how much a point defect lowers the lattice thermal conductivity", "of": {"defect": "Sn on Zn's site", "site": "4a (0, 0, 0)", "charge": 2, "unpaired_electrons": 0, "guest's_distance_from_that_site_in_r²SCAN_Å": 0.0, "masses_amu": {"Sn": 118.7, "Zn": 65.4}, "1e20_per_cm3_as_percent_of_the_atoms": 0.23}, "series": ["Defects on Zn's site in ZnSe, at a charge of +2, as scatterers of heat", "Sn on Zn's site in ZnSe, at each charge, as a scatterer of heat", "Sn on Zn's site in different crystals, at a charge of +2, as a scatterer of heat"], "method": {"programs": "VASP 6.6.1 for the forces, phono3py 4.13 for three-phonon scattering and the Boltzmann equation, FourPhonon 1.3 for four-phonon scattering, and our own scripts for the sum over the three lowest branches, isotope scattering (by Tamura's formula), relaxations, force constants and T-matrix", "steps": ["The defect's spin and starting structure were taken from a separate search of ours in VASP, among several structures.", "It was relaxed in r²SCAN in supercells of 64 and 216 sites, and from r²SCAN's structure in HSE06 and in PBEsol in 64, each at that method's own lattice constants, in a uniform background charge. Since one k-point can distort a defect in the small supercell, r²SCAN relaxed it there with 4 symmetric ones, and the force that one alone then leaves was taken out of the other two methods' relaxations. Its distances and stretching constants are given for the large supercell in r²SCAN, and for the small one in the other two.", "In each of those, force constants were calculated for the guest and its first neighbours, and for any far-moved or spin-bearing atoms and their neighbours, by moves of ±0.02 Å, with symmetry used for equivalent atoms. In r²SCAN's small supercell that was done for the nearest 17 atoms, out to about the second neighbours, and every method takes the outer ones' part from there. HSE06 and PBEsol take the change from the small supercell to the large one from r²SCAN. Further out, to about 11 Å, the change in the force constants comes from the defect's strain and the pure crystal's third-order constants.", "Each phonon's rate of scattering is the T-matrix's, which holds to all orders for one defect in an endless crystal (after Mingo and others, 2010). It's averaged over the defect's orientations, multiplied by the concentration, and added to the phonon's other rates. A rate that is given for a frequency is a weighted mean over the phonons within about 12% of it, each scaled to it as the fourth power (or within about 20% and as the square, for the pure crystal's). So near a sharp resonance it can be far from the rate at that very frequency. Mass and bonds interfere, so their separate parts don't add up to the whole. A resonance here is a frequency at which one scattering channel's phase shift rises through an odd multiple of π/2, where that channel scatters as strongly as it can. It may be sharp or very broad, and is counted only if the shift goes on by at least 0.1π before it falls back. The shifts are found with the crystal's spectrum smoothed over about 0.2% of its highest frequency, so a resonance that needs a sharper feature of that spectrum, such as a flat band's edge, isn't counted. In 200 tests on coarser grids of frequencies and wavevectors, 96% gave the same result within 3%. In the others the lowest resonance moved by up to 60%, or was found on only one grid.", "The pure crystal was relaxed in each method, at 0 K and with no thermal expansion. HSE06's was relaxed in r²SCAN with the hybrid's change in the forces and stress added, as found in a supercell of 64 atoms.", "Its harmonic force constants come from moving each atom by ±0.02 Å, in r²SCAN in a supercell of 216 atoms. HSE06's and PBEsol's are those, plus the method's own difference from r²SCAN in 64 atoms. Each supercell has one k-point, away from Γ, and a cutoff of 420 eV. The dipoles' long-range part has VASP's Born charges in PBEsol, and the electronic permittivity in r²SCAN from our DFT code. It's multiplied by 1.04 in HSE06 and 0.86 in PBEsol, as fitted to their distant force constants.", "Its third- and fourth-order constants were fitted to the forces in small, randomly shaken supercells, in r²SCAN and in PBEsol. HSE06 has no fit of its own. It takes r²SCAN's, with the third order multiplied by 0.97, the ratio of the two methods' cubic forces in one shaken supercell.", "The conductivity is the lattice's alone, with three-phonon, four-phonon and natural isotope scattering, and is a mean over directions unless one is named. Relaxation times were summed over a mesh of 29,791 wavevectors, except in the three lowest branches, which our own script summed over 6,000 distinct ones that crowd towards Γ. There the three- and four-phonon rates are interpolated, with the three-phonon ones near Γ calculated on meshes two and four times as fine. For longer waves than were calculated, both are taken to fall as the square of the frequency. What the full solution of the Boltzmann equation adds to the relaxation times' result was taken from a mesh of 9,261 wavevectors, and the tunnelling between branches was added."], "known_error": "This method missed our pass mark against measurements at 300 K. For 11 impurities that give few free carriers, r²SCAN's added thermal resistivity is typically off by a factor of 1.6, either way, where the mark was 1.5. The worst three are off by 2.5 to 3, and the conductivity itself typically by 22%. Of 21 pairs of their samples that differ clearly, 15 are in the right order. A twelfth impurity gave no result. It's much worse for dopants that give free carriers. For five in Si, 3C-SiC and GaN, the measured added resistivity is typically four times r²SCAN's, and can be far more, probably because the carriers' own scattering is left out. So these values aren't those of a crystal with that many free carriers. The change in the force constants is cut off beyond the nearest atoms, in every method alike. Against r²SCAN's own forces for a frozen sound wave, on ten dopants, that put the bonds' part of the scattering off by about 10% in the middle of the acoustic band, and by a typical factor of 1.5 (2.7 at worst) at the lowest frequencies tested, either way. Against published calculations of 12 defects, r²SCAN's added resistivity is within 40% for nine. For three shallow dopants it's about two to four times smaller than theirs, which we haven't explained."}, "results": {"r²SCAN": {"mean_conductivity_at_300_K_without_free_carriers_W_per_m_K": {"pure": 18.6, "1e17 per cm³": 18.6, "1e18 per cm³": 18.6, "1e19 per cm³": 18.1, "1e20 per cm³": 15.0, "1e21 per cm³": 8.08}, "defects_per_cm3_that_lower_it_by": {"a tenth": 4.1e+19, "half": 6.5e+20}, "with_1e20_defects_per_cm3": {"fall_at_300_K_percent": 20, "added_thermal_resistivity_at_300_K_m_K_per_kW": 13, "conductivity_at_300_K_with_part_of_the_scattering_W_per_m_K": {"the change of mass alone": 16.6, "the change of the bonds alone": 15.7}, "other_conductivities_W_per_m_K": {"at 200 K": {"pure": 30.1, "with_defects": 22.0}, "at 400 K": {"pure": 13.2, "with_defects": 11.2}, "at 600 K": {"pure": 8.05, "with_defects": 7.28}, "with boundaries that limit free paths to 20 nm, at 300 K": {"pure": 4.23, "with_defects": 3.49}, "with boundaries that limit free paths to 100 nm, at 300 K": {"pure": 8.59, "with_defects": 6.7}, "with boundaries that limit free paths to 1000 nm, at 300 K": {"pure": 14.4, "with_defects": 11.1}}, "below_which_half_of_the_heat_is_carried_by_relaxation_times_at_300_K": {"frequency_THz": {"pure": 1.4}, "free_path_nm": {"pure": 110}}, "mean_scattering_rates_of_phonons_at_300_K_per_ns": {"0.5 THz": {"by_the_defects": 0.037, "by_their_mass_alone": 0.013, "by_their_bonds_alone": 0.024, "in_the_pure_crystal": 4.4}, "1 THz": {"by_the_defects": 0.79, "by_their_mass_alone": 0.37, "by_their_bonds_alone": 0.46, "in_the_pure_crystal": 9.2}, "1.5 THz": {"by_the_defects": 8.0, "by_their_mass_alone": 7.2, "by_their_bonds_alone": 5.4, "in_the_pure_crystal": 32}, "2 THz": {"by_the_defects": 63, "by_their_mass_alone": 20, "by_their_bonds_alone": 55, "in_the_pure_crystal": 72}}}, "lowest_resonance": "none up to 3.7 THz, below which over 90% of the pure crystal's heat is carried", "the_guest's_neighbours": [{"to": "4 Se", "distance_Å": 2.56, "stretching_constant_eV_per_Å2": 6.9}], "Zn's_neighbours_in_the_pure_crystal": [{"to": "4 Se", "distance_Å": 2.45, "stretching_constant_eV_per_Å2": 3.9}], "principal_stiffnesses_against_moving_that_atom_alone_eV_per_Å2": {"Sn": [11.7, 11.7, 11.7], "Zn in the pure crystal": [6.2, 6.2, 6.2]}}, "HSE06": {"mean_conductivity_at_300_K_without_free_carriers_W_per_m_K": {"pure": 17.9, "1e17 per cm³": 17.9, "1e18 per cm³": 17.8, "1e19 per cm³": 17.3, "1e20 per cm³": 14.1, "1e21 per cm³": 7.5}, "defects_per_cm3_that_lower_it_by": {"a tenth": 3.7e+19, "half": 5.9e+20}, "with_1e20_defects_per_cm3": {"fall_at_300_K_percent": 21, "added_thermal_resistivity_at_300_K_m_K_per_kW": 15, "conductivity_at_300_K_with_part_of_the_scattering_W_per_m_K": {"the change of mass alone": 15.9, "the change of the bonds alone": 14.7}, "other_conductivities_W_per_m_K": {"at 200 K": {"pure": 29.0, "with_defects": 20.7}, "at 400 K": {"pure": 12.7, "with_defects": 10.7}, "at 600 K": {"pure": 7.69, "with_defects": 6.89}, "with boundaries that limit free paths to 20 nm, at 300 K": {"pure": 4.2, "with_defects": 3.42}, "with boundaries that limit free paths to 100 nm, at 300 K": {"pure": 8.48, "with_defects": 6.48}, "with boundaries that limit free paths to 1000 nm, at 300 K": {"pure": 14.0, "with_defects": 10.6}}, "below_which_half_of_the_heat_is_carried_by_relaxation_times_at_300_K": {"frequency_THz": {"pure": 1.5}, "free_path_nm": {"pure": 100}}, "mean_scattering_rates_of_phonons_at_300_K_per_ns": {"0.5 THz": {"by_the_defects": 0.039, "by_their_mass_alone": 0.013, "by_their_bonds_alone": 0.026, "in_the_pure_crystal": 4.5}, "1 THz": {"by_the_defects": 0.81, "by_their_mass_alone": 0.38, "by_their_bonds_alone": 0.5, "in_the_pure_crystal": 9.8}, "1.5 THz": {"by_the_defects": 8.4, "by_their_mass_alone": 7.2, "by_their_bonds_alone": 5.9, "in_the_pure_crystal": 32}, "2 THz": {"by_the_defects": 62, "by_their_mass_alone": 20, "by_their_bonds_alone": 56, "in_the_pure_crystal": 69}}}, "lowest_resonance": "none up to 3.7 THz, below which over 90% of the pure crystal's heat is carried", "the_guest's_neighbours": [{"to": "4 Se", "distance_Å": 2.55, "stretching_constant_eV_per_Å2": 7.2}], "Zn's_neighbours_in_the_pure_crystal": [{"to": "4 Se", "distance_Å": 2.47, "stretching_constant_eV_per_Å2": 3.8}], "principal_stiffnesses_against_moving_that_atom_alone_eV_per_Å2": {"Sn": [12.2, 12.2, 12.2], "Zn in the pure crystal": [6.1, 6.1, 6.1]}}, "PBEsol": {"mean_conductivity_at_300_K_without_free_carriers_W_per_m_K": {"pure": 18.7, "1e17 per cm³": 18.7, "1e18 per cm³": 18.6, "1e19 per cm³": 18.2, "1e20 per cm³": 15.4, "1e21 per cm³": 8.52}, "defects_per_cm3_that_lower_it_by": {"a tenth": 4.9e+19, "half": 7.6e+20}, "with_1e20_defects_per_cm3": {"fall_at_300_K_percent": 17, "added_thermal_resistivity_at_300_K_m_K_per_kW": 11, "conductivity_at_300_K_with_part_of_the_scattering_W_per_m_K": {"the change of mass alone": 16.9, "the change of the bonds alone": 16.2}, "other_conductivities_W_per_m_K": {"at 200 K": {"pure": 30.5, "with_defects": 23.1}, "at 400 K": {"pure": 13.2, "with_defects": 11.5}, "at 600 K": {"pure": 7.96, "with_defects": 7.31}, "with boundaries that limit free paths to 20 nm, at 300 K": {"pure": 3.87, "with_defects": 3.28}, "with boundaries that limit free paths to 100 nm, at 300 K": {"pure": 7.84, "with_defects": 6.37}, "with boundaries that limit free paths to 1000 nm, at 300 K": {"pure": 13.8, "with_defects": 11.1}}, "below_which_half_of_the_heat_is_carried_by_relaxation_times_at_300_K": {"frequency_THz": {"pure": 1.2}, "free_path_nm": {"pure": 190}}, "mean_scattering_rates_of_phonons_at_300_K_per_ns": {"0.5 THz": {"by_the_defects": 0.044, "by_their_mass_alone": 0.014, "by_their_bonds_alone": 0.029, "in_the_pure_crystal": 3.9}, "1 THz": {"by_the_defects": 0.94, "by_their_mass_alone": 0.45, "by_their_bonds_alone": 0.52, "in_the_pure_crystal": 8.0}, "1.5 THz": {"by_the_defects": 12, "by_their_mass_alone": 11, "by_their_bonds_alone": 9.9, "in_the_pure_crystal": 42}, "2 THz": {"by_the_defects": 61, "by_their_mass_alone": 15, "by_their_bonds_alone": 56, "in_the_pure_crystal": 100}}}, "lowest_resonance": "none up to 3.6 THz, below which over 90% of the pure crystal's heat is carried", "the_guest's_neighbours": [{"to": "4 Se", "distance_Å": 2.57, "stretching_constant_eV_per_Å2": 6.7}], "Zn's_neighbours_in_the_pure_crystal": [{"to": "4 Se", "distance_Å": 2.44, "stretching_constant_eV_per_Å2": 4.1}], "principal_stiffnesses_against_moving_that_atom_alone_eV_per_Å2": {"Sn": [11.1, 11.1, 11.1], "Zn in the pure crystal": [6.3, 6.3, 6.3]}}}, "agreement": "At 300 K, 1e20 of these defects per cm³ lower the mean conductivity by 20% in r²SCAN, 21% in HSE06 and 17% in PBEsol. So the methods roughly agree on the added resistivity, whose largest value is 1.34 times the smallest. Beside that of the Zn that it replaces, the guest's mean stiffness is 89% higher in r²SCAN, 99% higher in HSE06 and 74% higher in PBEsol. In r²SCAN and HSE06 the change of the bonds alone scatters more than that of mass; in PBEsol the changes of mass and of the bonds scatter about equally. None of them has a resonance in the range that was searched.", "structure": {"host": {"cell_in_Å": {"r²SCAN": {"a": 5.667}, "HSE06": {"a": 5.701}, "PBEsol": {"a": 5.64}}, "sites_in_r²SCAN": [["Zn", "4a", 0.0, 0.0, 0.0], ["Se", "4c", 0.25, 0.25, 0.25]], "starting_structure": "a measured one from the Crystallography Open Database"}, "the_guest's_place_in_r²SCAN_as_fractions_of_the_cell": [0.0, 0.0, 0.0], "nearby_atoms_in_r²SCAN_in_Å_from_the_guest_with_x_along_a_and_y_in_the_plane_of_a_and_b": [["Sn", 0.0, 0.0, 0.0], ["Se", 1.48, 1.48, 1.48], ["Se", -1.48, -1.48, 1.48], ["Se", -1.48, 1.48, -1.48], ["Se", 1.48, -1.48, -1.48], ["Zn", 2.92, 2.92, -0.08], ["Zn", -2.91, -2.91, -0.08], ["Zn", -2.91, -0.07, -2.92], ["Zn", 0.08, 2.92, -2.92], ["Zn", 2.92, -0.07, 2.91], ["Zn", 0.08, -2.91, 2.91], ["Zn", 2.92, -2.91, 0.07], ["Zn", -0.07, -2.91, -2.91], ["Zn", 2.92, 0.08, -2.92], ["Zn", -2.91, 2.92, 0.07], ["Zn", -2.91, 0.07, 2.91], ["Zn", -0.07, 2.92, 2.91]]}, "notes": {"on all the methods": ["These values are for this defect alone, spread at random, with no clusters or precipitates. The higher concentrations may be far more than the crystal can dissolve.", "A charged defect comes with free carriers or with other defects that balance its charge, and their own scattering is left out, as is any heat that carriers conduct. For a shallow dopant, the free carriers can scatter more than the dopant does.", "The charge's pull on the ions is included only within the supercell. In 16 tests in r²SCAN, carrying it on to 11 Å by Coulomb's law typically raised the added resistivity by about 10% (from −4 to +21%), so it's probably a little low here, unless other charges screen that pull. The rates at the lowest frequencies typically rose by half, and at most nearly threefold, while some others fell. In 56 more tests it moved the lowest resonance by over 10% in about a tenth, and at most by a factor of two.", "Spin–orbit coupling is left out.", "In r²SCAN, the added resistivity at 1e20 per cm³ changes by 1.7% without the finest mesh of wavevectors, by relaxation times, and by 29% if the second neighbours' own force constants come from the strain alone. So the change in the bonds reaches far, and some of it probably lies beyond the atoms that were moved.", "The pure crystal's own force constants and scattering rates were calculated once beforehand, in 722 core-hours, which the runs below leave out.", "VASP prints its BRMIX warning once in a charged cell's first, rough run, since that starts from neutral atoms' density. That one is harmless."]}, "run_times": ["r²SCAN relaxation in VASP, 2 runs (64 to 216 atoms): 1,392 to 4,433 s each on 32 vCPUs (AMD EPYC).", "r²SCAN relaxation in VASP (64 atoms): 127 s on 16 vCPUs (Intel Xeon).", "r²SCAN force constants in VASP, 2 runs (64 atoms): 834 to 1,239 s each on 16 vCPUs (AMD EPYC, Intel Xeon).", "the change in the force constants, and the supercell's stability, 8 runs: 1 to 3 s each on 4 vCPUs (AMD EPYC, Intel Xeon).", "r²SCAN force constants in VASP, 2 runs (216 atoms): 5,619 to 7,395 s each on 32 vCPUs (AMD EPYC).", "the T-matrix, and the Boltzmann equation in phono3py, 3 runs: 280 to 395 s each on 16 vCPUs (AMD EPYC, Intel Xeon).", "the scattering's phase shifts, for any resonances, 3 runs: 125 to 141 s each on 16 vCPUs (AMD EPYC).", "HSE06 relaxation in VASP (64 atoms): 904 s on 32 vCPUs (AMD EPYC).", "HSE06 force constants in VASP, 2 runs (64 atoms): 1,841 to 2,055 s each on 32 vCPUs (AMD EPYC).", "PBEsol relaxation in VASP (64 atoms): 160 s on 16 vCPUs (AMD EPYC).", "PBEsol force constants in VASP (64 atoms): 470 s on 16 vCPUs (AMD EPYC)."]}